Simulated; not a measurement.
{"formula": "AuInSe2", "space_group": "I-42m", "property": "surface energy and band edges", "of": {"face": "(1 0 3)", "termination": "Se, with In at 0.59 Å beneath it as cut"}, "method": {"name": "r²SCAN+rVV10 on a slab, with HSE06 for the band edges that are marked so", "program": "dft", "known_error": "In our tests on ten faces, ionisation energies were on average 0.4 eV off in HSE06 and 0.8 in r²SCAN, and up to 1.1 and 1.7 too low (MgO), and seven faces' affinities 0.3 and 0.4 eV off on average, and up to 0.9 and 1.2; the surface energy is untested."}, "notes": ["The band edges are the crystal's own, and leave out the face's states in the gap.", "The cut breaks 3.2 In–Se (2.65 Å) bonds per nm², besides 1.6 Au–Au (2.85 Å) contacts, for the two new faces together.", "The slab is bare and stoichiometric. A learned potential (PET-OMat) chose its cut and starting positions, from which r²SCAN+rVV10 relaxed it, with its middle held. A reconstruction may have been missed.", "The remaining notes are on the crystal's structure and ground state.", "The gap in r²SCAN+rVV10 is typically 20 to 30% too narrow, by our tests.", "With spin–orbit coupling a gap in r²SCAN+rVV10 is usually too narrow, so it needn't be nearer the real one than the gap without."], "structure": {"cell": {"a": 5.805, "c": 13.158}, "sites": [["Au", "4e", 0, 0, 0.1083], ["In", "4d", 0, 0.5, 0.25], ["Se", "8i", 0.2061, 0.2061, 0.3745]], "relaxed_in": "r²SCAN+rVV10", "starting_structure": "a calculated one from the Open Quantum Materials Database", "slab": {"atoms": 40, "thickness_A": 17.5, "surface_cell": {"a": 5.81, "b": 11.29, "gamma": 104.9}}}, "values": {"surface_energy_J_per_m2": 0.44, "ionisation_energy_eV": 6.03, "electron_affinity_eV": 4.23, "ionisation_energy_hse06_eV": 6.33, "electron_affinity_hse06_eV": 4.0, "gap_at_face_eV": 1.51, "filled_surface_states_above_valence_top_eV": 0.28, "tensile_surface_stress_averaged_over_directions_N_per_m": 0.1, "outer_atoms_move_out_from_slab_middle_A": {"Se": -0.06}}, "ground_state": {"method": "r²SCAN+rVV10", "program": "dft", "energy_above_hull_meV_per_atom": 16, "magnetic_order": "none"}, "notes_on_the_results": {"notes": ["The values leave out spin–orbit coupling, which takes the crystal's gap from 1.80 to 1.68 eV, and can move both band edges."]}, "run_times": {"this_property": ["The learned potential PET-OMat, first guess at the structure, which DFT may not use (8 atoms): 6 s on 4 vCPUs (AMD EPYC).", "The learned potential PET-OMat, screening and relaxations of candidate slabs, 3 runs (at most 128 atoms): from 51 s (1 face) to 2.8 min (12 faces) on 16 vCPUs, summing to 4.6 min.", "r²SCAN+rVV10 relaxation in a fixed cell (16 atoms, 9 k-points, cell with vacuum, 4 steps): 33 s on 4 vCPUs (Intel Xeon).", "r²SCAN+rVV10 relaxation in a fixed cell, 5 runs (cell with vacuum): from 14 s (24 atoms, 9 k-points, 2 steps) to 41 s (64 atoms, 3 k-points, 5 steps) on 16 vCPUs, summing to 2.5 min.", "r²SCAN+rVV10 single point, 6 runs: from 11 s (8 atoms, 4×4×4 k-mesh) to 47 s (24 atoms, 16 k-points, cell with vacuum) on 4 vCPUs (Intel Xeon), summing to 2.7 min.", "r²SCAN+rVV10 single point, 6 runs (cell with vacuum): from 10 s (40 atoms, 3 k-points) to 40 s (64 atoms, 8 k-points) on 16 vCPUs, summing to 2.4 min.", "r²SCAN+rVV10 single point with band energies, 3 runs (cell with vacuum): from 11 s (24 atoms, 16 k-points, bands at 17 k-points) to 5.4 min (64 atoms, 8 k-points, bands at 22 k-points) on 16 vCPUs, summing to 7.3 min.", "r²SCAN+rVV10 single point with band energies, 2 runs (8 atoms, bands at 1 k-point): 9 s (32 k-points) and 12 s (75 k-points) on 4 vCPUs (Intel Xeon).", "HSE06 single point with band energies (8 atoms, 75 k-points, bands at 4 k-points): 15 s on 16 vCPUs (AMD EPYC).", "HSE06 single point, 3 runs (cell with vacuum): from 21 s (16 atoms, 9 k-points) to 79 s (24 atoms, 9 k-points) on 16 vCPUs, summing to 2.7 min.", "Together these used 5.5 vCPU-hours.", "These runs were for 3 cuts of its faces together."]}}